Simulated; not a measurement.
{"subject": "A step of wet etching: the Si–Si bond of SiF–Si at a corner of a ten-atom cage cut from silicon and capped with H, as on a (111) face, attacked in water by peracetic acid with HF, as an oxidant, with 3 further water molecules", "context": "The cluster is a free molecule that stands for one site of silicon, with no lattice to hold it. The etchant is met in mixtures of HF, H₂O₂ and acetic acid. Clusters and etchants are crossed systematically, so this needn't be a workable etch, and one step's rate isn't a film's etch rate.", "cluster_smiles": "F[Si:1]12[SiH2][SiH]3[SiH2][SiH]([SiH2][SiH]([SiH2]3)[SiH2:2]1)[SiH2]2", "etchant_smiles": "[OH:3][O:4]C(C)=O.F", "numbered_atoms": "1 is the centre, 2 leaves it, and 3 or an atom like it attacks, and parts from 4. Protons on N, O, S and halogens are free to move, so the names are of the starting forms.", "total_charge": 0, "method": {"search": "A learned potential (OrbMol-v2), with a correction for the solvent that we fitted to DFT, searched at random for the complexes, intermediates and saddles, with protons passing directly or by way of the other molecules. It kept only paths on which the named etchant breaks the named bond, though a water may bind the centre too, and which leave the cluster's other bonds whole. So an attack by another of the molecules, on another bond or on a capping group may be faster. Most of that search ran on a quicker network that we taught to copy the potential, which then refined the lowest. All structures are closed shells, so no path by way of radicals, or of the solid's own electrons and holes, was searched.", "structures_and_vibrations": "B3LYP-D4 in PySCF, in a C-PCM continuum of water with SMD's radii (but at least 2 Å for metals), then converged the lowest candidates, followed each saddle downhill to both its ends by relaxations in short steps, and gave the vibrations, by differences of its forces. Its basis is def2-SVP on H to F, and def2-TZVP on heavier atoms without the main groups' f functions, with diffuse functions on N, chalcogens and halogens. Every structure, vibration and energy here is from DFT or beyond. ", "energies": "Final energies are single points by PySCF, in the def2-TZVPD basis with density fitting, in SMD's continuum of water at 25 °C, with SMD18's radii for Br and I and at least 2 Å for each metal. Elements past Kr have def2's scalar-relativistic core potentials, and there is no other relativity, no spin–orbit coupling and no counterpoise correction. The second continuum is C-PCM, with 1.2 times the van der Waals radii (1.32 Å for H, and at least 2.4 Å for metals) and no surface tensions. The values in a vacuum are on the same structures. There most ions with two or more negative charges don't bind their last electrons, which only the basis holds in. CCSD(T) is a composite estimate of its basis limit in a vacuum, with ωB97M-V's solvation energy added: Hartree–Fock in quadruple zeta, MP2's correlation extrapolated from triple and quadruple zeta (both by PySCF), and Psi4's DLPNO-CCSD(T) less its local MP2 in triple zeta, with its normal cut-offs, but for a tight one on pairs and looser ones on triples. The bases are jun-cc-pV(n+d)Z for H, B to F and Al to Cl, cc-pwCVnZ for the d block, and aug-cc-pwCVnZ less its highest diffuse shell for the heavier p block, with core potentials from Cu on. The d block's outer cores and the heavier p block's d shells are correlated, and other cores are frozen. On 14 small reactions of ours, the local approximation was 0.014 eV (0.6% of their mean size) from canonical CCSD(T) on average, and at most 0.04 eV (3%), and bound every complex a little too weakly.", "charges_and_bond_orders": "Charges, Wiberg's bond orders (both in intrinsic atomic orbitals) and frontier levels are ωB97M-V's in SMD. Atoms are numbered by their lines in that point's own structure, and angles are in degrees.", "free_energies": "A free energy adds to each method's energy the zero-point and thermal terms of a rigid rotor and harmonic oscillator, with Grimme's free-rotor entropy for soft modes, at 1 mol/L. Each state is the lowest arrangement that was found for it, with no symmetry number or entropy of conformers, so values are for one bond. Changes of conformer and of hydrogen bonds, the moves of protons away from an intermediate's centre or within the reactants' and products' complexes, and a metal's uptake of water are all taken to be fast.", "barriers_and_rates": "The barrier is the largest rise in free energy along the path, from the separate reactants, their complex, or any intermediate that is reached before that rise's top. B3LYP-D4, with estimated thermal terms, judges which minima off the path are so reached. But where such a minimum seemed deep enough to raise the barrier, and its way in lay within about 30 kJ/mol of that top, ωB97M-V at 25 °C settles it for all methods. Every method's barrier is along the path that is lowest by ωB97M-V, which needn't be its own lowest. Rates are Eyring's, with no tunnelling or recrossing. The continuum is that of pure water at 25 °C at every temperature, which is a rough stand-in for a hot or concentrated bath, and its own entropy is counted in the energy. Bringing molecules together costs a gas's entropy here, so a barrier from the separate reactants probably grows too fast with temperature, by roughly 15 kJ/mol in 100 K, and these rates give no reliable activation energy."}, "known_errors": "These calculations missed their check against measurements, in every method. On 31 measured rates of molecules in water, ωB97M-V's barriers are 13 kJ/mol (17%) off on average, which is over a hundredfold in rate. It orders 49 of 53 clearly different pairs of molecules' rates rightly, but its differences are about as far off as the measured ones are large. Against 19 etch rates of Si, Ge and their compounds, each taken as one site's barrier, it's 27 kJ/mol (30%) off, and orders only 16 of 21 clear pairs rightly, so it doesn't predict selectivities. Its 22 activation energies are 30 kJ/mol (51%) too low on average. No molecule tested an oxidation, fluoride's attack on Si, or any bond of Si or Ge but Si–O, and nothing tested HfO₂, ZrO₂, a low-k film or any III–V compound but AlN. For Si–Si and Si–H bonds, ωB97M-V's barriers are 4 kJ/mol (5%) off on average against five etch rates of silicon, in baths with no oxidant. In our oxidations by peroxides, ωB97M-V is on average 14 kJ/mol (about 12% of the barrier) above CCSD(T) at 100 highest saddles whose O–O is over 1.7 Å, by up to 49, but on average level with it at 292 shorter ones. So a barrier with a long O–O is probably too high, and its choice between two mechanisms with unlike O–O lengths is unreliable. The products' complex is the lowest oxidised form that was found, which may lie further steps beyond the last saddle. In our own tests, three new searches in place of the one, with an earlier and less thorough way of following them up, moved 102 barriers by 4 kJ/mol (6%) on average, 13 of them by over 10, and by at most 26. Converging and vibrating the structures again in a triple-zeta basis on every atom moved 21 smaller cases' barriers by 1.2 kJ/mol (1.4%) on average, and by at most 4. The forces leave out the grid's response. Adding it, on a finer grid, moved 34 structures' free energies by 0.3 kJ/mol on average (0.4% of a typical barrier), and by at most 3.", "separate_reactants": {"about": "The zero of every level is the cluster alone at 1 mol/L, and the etchant together with its waters at 1 mol/L, each in the continuum. That leaves out the coming together of C₂H₄O₃ and HF from a dilute bath, whose free energy is +7 kJ/mol by ωB97M-V at 1 mol/L, from three waters round each.", "cluster": {"centre": "Si2", "centre's_charge": 0.58, "centre's_neighbours": [{"atoms": "Si2–Si10", "group": "SiH₂(Si), which leaves", "length_ang": 2.349, "bond_order": 0.96, "charge": 0.2}, {"atoms": "Si2–F1", "group": "F", "length_ang": 1.654, "bond_order": 0.59, "charge": -0.59, "hydrogen_bonds_accepted": 0, "angle_from_the_leaving_atom": 108}, {"atoms": "Si2–Si3", "group": "SiH₂(Si)", "length_ang": 2.35, "bond_order": 0.96, "charge": 0.2, "angle_from_the_leaving_atom": 110}, {"atoms": "Si2–Si11", "group": "SiH₂(Si)", "length_ang": 2.35, "bond_order": 0.96, "charge": 0.2, "angle_from_the_leaving_atom": 110}], "highest_filled_eV": -9.364, "lowest_empty_eV": -0.008}, "etchant_with_its_waters": {"molecules": "C₂H₄O₃ + HF + 3 H₂O", "highest_filled_eV": -11.069}}, "mechanism": "oxidation in several steps", "lowest_path_found": [{"point": "the reactants' complex", "molecules": "Si₁₀H₁₅F + C₂H₄O₃ + HF + 3 H₂O", "free_energy_at_25_C_kJ_per_mol": {"ωB97M-V": 23.9, "PBE0-D3(BJ)": 20.5, "r²SCAN-D4": 26.9, "LC-ωPBE-D3(BJ)": 19.9, "ωB97M-V in C-PCM": 34.2}, "energy_without_thermal_terms_by_ωB97M-V_kJ_per_mol": -32.6, "centre": "Si2", "centre's_charge": 0.56, "centre's_neighbours": [{"atoms": "Si2–Si10", "group": "SiH₂(Si), which leaves", "length_ang": 2.346, "bond_order": 0.97, "charge": 0.19}, {"atoms": "Si2–F1", "group": "F", "length_ang": 1.667, "bond_order": 0.58, "charge": -0.57, "hydrogen_bonds_accepted": 1, "angle_from_the_leaving_atom": 108}, {"atoms": "Si2–Si3", "group": "SiH₂(Si)", "length_ang": 2.348, "bond_order": 0.97, "charge": 0.21, "angle_from_the_leaving_atom": 110}, {"atoms": "Si2–Si11", "group": "SiH₂(Si)", "length_ang": 2.348, "bond_order": 0.97, "charge": 0.22, "angle_from_the_leaving_atom": 111}]}, {"point": "saddle 1", "what": "Between the two ends of its descents, Si2–O12 forms, H40 moves from O12 to O18, H42 moves from O18 to F17 and H46 moves from F17 to O19.", "unstable_mode_per_cm": "128i", "that_mode_mostly_changes": ["O12–H40", "Si2–O12", "F17–H42", "O18–H40"], "free_energy_at_25_C_kJ_per_mol": {"ωB97M-V": 72.1, "PBE0-D3(BJ)": 69.0, "r²SCAN-D4": 61.6, "LC-ωPBE-D3(BJ)": 71.5, "ωB97M-V in C-PCM": 81.8}, "energy_without_thermal_terms_by_ωB97M-V_kJ_per_mol": 12.0, "centre": "Si2", "centre's_charge": 0.66, "centre's_neighbours": [{"atoms": "Si2–Si10", "group": "SiH₂(Si), which leaves", "length_ang": 2.349, "bond_order": 0.95, "charge": 0.2}, {"atoms": "Si2–F1", "group": "F", "length_ang": 1.682, "bond_order": 0.54, "charge": -0.57, "hydrogen_bonds_accepted": 1, "angle_from_the_leaving_atom": 117}, {"atoms": "Si2–Si3", "group": "SiH₂(Si)", "length_ang": 2.349, "bond_order": 0.95, "charge": 0.19, "angle_from_the_leaving_atom": 122}, {"atoms": "Si2–Si11", "group": "SiH₂(Si)", "length_ang": 2.413, "bond_order": 0.86, "charge": 0.12, "angle_from_the_leaving_atom": 98}, {"atoms": "Si2–O12", "group": "O(O)", "length_ang": 2.187, "bond_order": 0.22, "charge": -0.48, "hydrogen_bonds_accepted": 1, "angle_from_the_leaving_atom": 88}], "other_changing_bonds": [{"atoms": "O12–H40", "length_ang": 1.381, "bond_order": 0.28}, {"atoms": "F17–H42", "length_ang": 1.337, "bond_order": 0.25}, {"atoms": "F17–H46", "length_ang": 1.363, "bond_order": 0.24}, {"atoms": "O18–H40", "length_ang": 1.085, "bond_order": 0.56}, {"atoms": "O18–H42", "length_ang": 1.07, "bond_order": 0.57}, {"atoms": "O19–H46", "length_ang": 1.059, "bond_order": 0.59}]}, {"point": "intermediate 1", "what": "an adduct", "molecules": "Si₁₀C₂H₁₈O₃F⁻ + HF + H₃O⁺ + 2 H₂O", "free_energy_at_25_C_kJ_per_mol": {"ωB97M-V": 65.7, "PBE0-D3(BJ)": 63.6, "r²SCAN-D4": 56.4, "LC-ωPBE-D3(BJ)": 67.9, "ωB97M-V in C-PCM": 74.8}, "energy_without_thermal_terms_by_ωB97M-V_kJ_per_mol": 5.1, "centre": "Si2", "centre's_charge": 0.71, "centre's_neighbours": [{"atoms": "Si2–Si10", "group": "SiH₂(Si), which leaves", "length_ang": 2.354, "bond_order": 0.94, "charge": 0.19}, {"atoms": "Si2–F1", "group": "F", "length_ang": 1.696, "bond_order": 0.52, "charge": -0.58, "hydrogen_bonds_accepted": 1, "angle_from_the_leaving_atom": 118}, {"atoms": "Si2–Si3", "group": "SiH₂(Si)", "length_ang": 2.355, "bond_order": 0.94, "charge": 0.17, "angle_from_the_leaving_atom": 122}, {"atoms": "Si2–Si11", "group": "SiH₂(Si)", "length_ang": 2.441, "bond_order": 0.82, "charge": 0.09, "angle_from_the_leaving_atom": 96}, {"atoms": "Si2–O12", "group": "O(O)", "length_ang": 1.995, "bond_order": 0.33, "charge": -0.5, "hydrogen_bonds_accepted": 1, "angle_from_the_leaving_atom": 91}]}, {"point": "saddle 2", "what": "Between the two ends of its descents, Si10–O12 forms, Si2–Si10 breaks, O12–O13 breaks, H42 moves from O18 to O16 and H45 moves from O20 to O18.", "unstable_mode_per_cm": "324i", "that_mode_mostly_changes": ["O12–O13", "Si10–O12"], "free_energy_at_25_C_kJ_per_mol": {"ωB97M-V": 85.7, "PBE0-D3(BJ)": 76.9, "r²SCAN-D4": 50.4, "LC-ωPBE-D3(BJ)": 102.2, "ωB97M-V in C-PCM": 93.8}, "energy_without_thermal_terms_by_ωB97M-V_kJ_per_mol": 28.8, "centre": "Si2", "centre's_charge": 0.78, "centre's_neighbours": [{"atoms": "Si2–Si10", "group": "SiH₂(Si), which leaves", "length_ang": 2.44, "bond_order": 0.78, "charge": 0.16}, {"atoms": "Si2–F1", "group": "F", "length_ang": 1.73, "bond_order": 0.47, "charge": -0.58, "hydrogen_bonds_accepted": 1, "angle_from_the_leaving_atom": 136}, {"atoms": "Si2–Si3", "group": "SiH₂(Si)", "length_ang": 2.428, "bond_order": 0.83, "charge": 0.12, "angle_from_the_leaving_atom": 94}, {"atoms": "Si2–Si11", "group": "SiH₂(Si)", "length_ang": 2.351, "bond_order": 0.94, "charge": 0.17, "angle_from_the_leaving_atom": 115}, {"atoms": "Si2–O12", "group": "O(O)", "length_ang": 1.79, "bond_order": 0.52, "charge": -0.51, "hydrogen_bonds_accepted": 1, "angle_from_the_leaving_atom": 75}], "other_changing_bonds": [{"atoms": "Si10–O12", "length_ang": 2.614, "bond_order": 0.11}, {"atoms": "O12–O13", "length_ang": 1.565, "bond_order": 0.82}, {"atoms": "O18–H45", "length_ang": 1.44, "bond_order": 0.24}, {"atoms": "O20–H45", "length_ang": 1.061, "bond_order": 0.59}]}, {"point": "the products' complex", "molecules": "Si₁₀H₁₅OF + C₂H₄O₂ + HF + 3 H₂O", "free_energy_at_25_C_kJ_per_mol": {"ωB97M-V": -482.2, "PBE0-D3(BJ)": -458.5, "r²SCAN-D4": -463.1, "LC-ωPBE-D3(BJ)": -476.2, "ωB97M-V in C-PCM": -476.1}, "energy_without_thermal_terms_by_ωB97M-V_kJ_per_mol": -540.3, "centre": "Si2", "centre's_charge": 1.12, "centre's_neighbours": [{"atoms": "Si2–Si10", "group": "SiH₂(O)(Si), which leaves", "length_ang": 3.155, "bond_order": 0, "charge": 0.85}, {"atoms": "Si2–F1", "group": "F", "length_ang": 1.644, "bond_order": 0.6, "charge": -0.56, "hydrogen_bonds_accepted": 1}, {"atoms": "Si2–Si3", "group": "SiH₂(Si)", "length_ang": 2.358, "bond_order": 0.92, "charge": 0.15}, {"atoms": "Si2–Si11", "group": "SiH₂(Si)", "length_ang": 2.345, "bond_order": 0.93, "charge": 0.18}, {"atoms": "Si2–O12", "group": "O(Si)", "length_ang": 1.635, "bond_order": 0.76, "charge": -1.0, "hydrogen_bonds_accepted": 0}]}], "barrier": {"at_25_C_kJ_per_mol": {"ωB97M-V": 85.7, "PBE0-D3(BJ)": 76.9, "r²SCAN-D4": 61.6, "LC-ωPBE-D3(BJ)": 102.2, "ωB97M-V in C-PCM": 93.8}, "range_over_the_methods_kJ_per_mol": 40.6, "that_range_as_percent_of_ωB97M-V's_barrier": 47, "by_ωB97M-V_it_runs": "from the separate reactants to saddle 2", "its_parts_by_ωB97M-V_kJ_per_mol": {"energy_in_a_vacuum": 32.6, "the_continuum": -3.8, "zero_point_energy": -1.4, "thermal_enthalpy": -0.5, "minus_T_times_entropy": 58.8}, "the_same_rise_by_the_structures'_B3LYP-D4_kJ_per_mol": 79.7}, "rates": [{"celsius": 25, "barrier_by_ωB97M-V_kJ_per_mol": 85.7, "log10_of_the_rate_per_second_with_1_mol_per_L_of_etchant_with_its_parts_together": {"ωB97M-V": -2.2, "PBE0-D3(BJ)": -0.7, "r²SCAN-D4": 2.0, "LC-ωPBE-D3(BJ)": -5.1, "ωB97M-V in C-PCM": -3.6}}, {"celsius": 80, "barrier_by_ωB97M-V_kJ_per_mol": 97.1, "log10_of_the_rate_per_second_with_1_mol_per_L_of_etchant_with_its_parts_together": {"ωB97M-V": -1.5, "PBE0-D3(BJ)": -0.2, "r²SCAN-D4": 2.0, "LC-ωPBE-D3(BJ)": -3.9, "ωB97M-V in C-PCM": -2.7}}], "net_reaction": {"about": "That bond's reaction with the neutral reagent, between separate molecules in the continuum with no explicit water, each at 1 mol/L but for water, which is pure. The path's own products may differ from these, as by taking up water. Against eight measured equilibria, ωB97M-V's net reactions are 28 kJ/mol (109%) too favourable for the four in which HF replaces a borate's OH, and 6 (47%) off on average for the rest.", "smiles": "CC(=O)OO + F[Si]12[SiH2][SiH]3[SiH2][SiH]([SiH2][SiH]([SiH2]3)[SiH2]1)[SiH2]2 >> CC(=O)O + F[Si]12O[SiH2][SiH]3[SiH2][SiH]([SiH2][SiH]([SiH2]3)[SiH2]1)[SiH2]2", "free_energy_at_25_C_kJ_per_mol": {"ωB97M-V": -502.9, "PBE0-D3(BJ)": -474.5, "r²SCAN-D4": -482.7, "LC-ωPBE-D3(BJ)": -492.8, "CCSD(T)": -506.5, "ωB97M-V in C-PCM": -503.2}, "energy_without_thermal_terms_by_ωB97M-V_kJ_per_mol": -508.7}, "other_saddles_or_held_points": {"about": "These are the structures' own B3LYP-D4 energies, with no thermal terms, above the reactants' complex. None is on the paths above.", "list": [{"between": ["the reactants' complex", "the products' complex"], "is_a_saddle": true, "energy_kJ_per_mol": 57.1, "changing_bonds_ang": ["Si–Si 2.43", "Si–O 1.82", "Si–O 2.64", "O–O 1.60", "O–H 1.47"]}]}, "starts_in_the_search": 8218, "series": ["A bond at a corner of a ten-atom cage cut from silicon and capped with H, as on a (111) face, in which what changes is the centre's groups", "Si–Si bonds of a centre with F in cages cut from silicon, in which what changes is the site", "SiF–Si at a corner of a ten-atom cage cut from silicon and capped with H, as on a (111) face with each etchant"], "structures_ang": {"the separate cluster": ["F 1.876 -2.134 2.765", "Si 1.092 -1.247 1.609", "Si -1.159 -1.917 1.536", "Si -2.263 -0.641 -0.101", "Si -1.252 -1.003 -2.188", "Si 1.004 -0.361 -2.099", "Si 1.149 1.914 -1.541", "Si 0.135 2.288 0.543", "Si -2.117 1.635 0.453", "Si 1.247 1.026 2.183", "Si 2.115 -1.638 -0.469", "H -1.791 -1.705 2.868", "H -1.241 -3.365 1.202", "H -3.694 -1.060 -0.152", "H -1.957 -0.202 -3.227", "H -1.356 -2.441 -2.560", "H 1.651 -0.600 -3.421", "H 0.465 2.729 -2.583", "H 2.577 2.332 -1.489", "H 0.230 3.733 0.900", "H -2.766 1.877 1.772", "H -2.832 2.444 -0.571", "H 0.624 1.248 3.517", "H 2.680 1.425 2.260", "H 2.031 -3.086 -0.804", "H 3.552 -1.252 -0.402"], "the reactants' complex": ["F -0.100 -3.265 0.528", "Si -0.462 -2.088 -0.596", "Si -2.706 -1.456 -0.318", "Si -3.182 0.229 -1.886", "Si -2.833 -0.607 -4.051", "Si -0.594 -1.267 -4.300", "Si 0.815 0.573 -3.925", "Si 0.470 1.416 -1.762", "Si -1.770 2.067 -1.513", "Si 0.952 -0.260 -0.191", "Si -0.103 -2.961 -2.745", "O 0.154 3.117 3.562", "O 1.107 3.102 2.497", "C 2.090 2.189 2.665", "C 3.121 2.325 1.589", "O 2.109 1.398 3.587", "F -1.033 -1.060 3.877", "O 0.698 -2.541 3.159", "O -1.624 1.356 2.824", "O 3.006 -1.203 3.071", "H -3.591 -2.633 -0.539", "H -2.916 -0.956 1.067", "H -4.606 0.645 -1.726", "H -3.733 -1.768 -4.297", "H -3.154 0.449 -5.051", "H -0.373 -1.801 -5.674", "H 0.522 1.634 -4.929", "H 2.237 0.162 -4.087", "H 1.369 2.581 -1.519", "H -2.096 3.157 -2.473", "H -1.984 2.583 -0.131", "H 2.372 -0.689 -0.302", "H 0.708 0.235 1.186", "H -0.982 -4.141 -2.965", "H 1.315 -3.393 -2.878", "H 3.627 -1.498 3.755", "H 2.698 2.756 0.673", "H 3.909 2.998 1.964", "H 3.567 1.342 1.390", "H 0.503 -2.874 2.264", "H 1.573 -2.059 3.103", "H -0.274 -1.695 3.546", "H -0.531 2.431 3.256", "H -1.690 1.282 1.860", "H 2.801 -0.269 3.293", "H -1.381 0.456 3.139"], "saddle 1": ["F 0.909 -2.367 0.795", "Si 0.429 -1.106 -0.209", "Si -1.826 -0.455 -0.099", "Si -2.378 0.923 -1.920", "Si -2.477 -0.432 -3.831", "Si -0.383 -1.447 -4.122", "Si 1.111 0.288 -4.630", "Si 1.314 1.665 -2.743", "Si -0.766 2.605 -2.201", "Si 2.118 0.332 -0.982", "Si 0.276 -2.540 -2.143", "O 0.644 -0.173 1.757", "O 0.396 1.222 1.579", "C -0.333 1.773 2.553", "C -0.647 3.205 2.249", "O -0.708 1.173 3.549", "F 2.103 -1.263 5.064", "O 2.799 -0.396 2.933", "O -0.267 -1.207 4.574", "O -0.716 -3.139 2.925", "H -2.647 -1.697 -0.204", "H -2.223 0.216 1.166", "H -3.709 1.551 -1.667", "H -3.542 -1.457 -3.644", "H -2.832 0.375 -5.032", "H -0.447 -2.402 -5.269", "H 0.617 1.068 -5.800", "H 2.454 -0.255 -4.982", "H 2.296 2.757 -3.012", "H -1.193 3.520 -3.298", "H -0.651 3.416 -0.959", "H 3.209 -0.524 -1.533", "H 2.727 1.190 0.068", "H -0.702 -3.650 -1.920", "H 1.583 -3.206 -2.436", "H -1.631 -3.146 2.601", "H -0.609 3.788 3.179", "H 0.035 3.620 1.498", "H -1.675 3.243 1.854", "H 1.867 -0.262 2.393", "H 3.219 0.475 3.032", "H 2.544 -0.764 3.904", "H -0.412 -0.338 4.088", "H -0.468 -1.963 3.917", "H -0.167 -2.960 2.137", "H 0.762 -1.253 4.821"], "intermediate 1": ["F 0.909 -2.323 0.834", "Si 0.426 -0.992 -0.100", "Si -1.849 -0.384 -0.104", "Si -2.401 0.937 -1.967", "Si -2.469 -0.468 -3.842", "Si -0.366 -1.478 -4.067", "Si 1.101 0.261 -4.635", "Si 1.287 1.690 -2.786", "Si -0.800 2.624 -2.264", "Si 2.096 0.409 -0.989", "Si 0.285 -2.476 -2.034", "O 0.641 -0.175 1.707", "O 0.384 1.223 1.556", "C -0.328 1.752 2.552", "C -0.634 3.193 2.293", "O -0.694 1.129 3.539", "F 2.185 -1.338 5.014", "O 2.898 -0.442 2.962", "O -0.300 -1.248 4.509", "O -0.752 -3.143 2.879", "H -2.650 -1.641 -0.188", "H -2.301 0.319 1.129", "H -3.739 1.561 -1.744", "H -3.534 -1.491 -3.639", "H -2.815 0.303 -5.070", "H -0.412 -2.469 -5.185", "H 0.599 0.999 -5.829", "H 2.453 -0.270 -4.972", "H 2.257 2.786 -3.082", "H -1.229 3.532 -3.366", "H -0.693 3.445 -1.026", "H 3.180 -0.465 -1.527", "H 2.735 1.310 0.010", "H -0.684 -3.596 -1.806", "H 1.591 -3.154 -2.316", "H -1.660 -3.129 2.535", "H -0.488 3.763 3.221", "H -0.018 3.602 1.483", "H -1.696 3.262 2.007", "H 2.043 -0.295 2.436", "H 3.310 0.430 3.075", "H 2.562 -0.897 4.056", "H -0.422 -0.363 4.033", "H -0.508 -2.011 3.839", "H -0.179 -2.969 2.105", "H 0.678 -1.315 4.762"], "saddle 2": ["F -0.994 1.728 1.020", "Si -0.566 0.220 0.287", "Si -2.907 -0.361 0.568", "Si -3.741 -2.110 -0.767", "Si -3.314 -1.642 -3.025", "Si -1.017 -1.261 -3.314", "Si 0.209 -3.139 -2.631", "Si -0.337 -3.686 -0.418", "Si -2.635 -4.108 -0.256", "Si 0.253 -1.945 1.057", "Si -0.369 0.590 -2.026", "O 1.126 0.505 0.797", "O 1.643 1.964 0.565", "C 2.875 2.009 0.074", "C 3.612 0.740 -0.202", "O 3.332 3.136 -0.119", "F 1.333 2.771 4.134", "O 1.646 5.102 0.815", "O 1.842 0.571 3.400", "O 0.002 3.850 2.224", "H -3.202 -0.718 1.990", "H -3.770 0.825 0.268", "H -5.212 -2.274 -0.568", "H -4.067 -0.431 -3.458", "H -3.758 -2.776 -3.885", "H -0.733 -0.980 -4.753", "H 1.667 -2.850 -2.738", "H -0.085 -4.297 -3.522", "H 0.433 -4.901 -0.014", "H -2.963 -4.553 1.128", "H -3.039 -5.196 -1.191", "H -0.425 -2.222 2.359", "H 1.712 -2.111 1.312", "H -1.240 1.742 -2.406", "H 1.026 0.964 -2.400", "H 1.589 0.492 2.441", "H 3.044 0.130 -0.918", "H 3.702 0.154 0.724", "H 4.605 0.977 -0.602", "H 0.521 3.469 2.997", "H 1.222 5.553 0.067", "H 2.267 4.440 0.415", "H 1.584 1.788 3.811", "H 2.796 0.392 3.441", "H 0.683 4.377 1.603", "H -0.349 3.071 1.715"], "the products' complex": ["F -1.023 2.223 1.287", "Si -1.249 0.919 0.312", "Si -3.347 -0.014 0.851", "Si -3.863 -1.792 -0.599", "Si -3.591 -1.133 -2.836", "Si -1.382 -0.421 -3.193", "Si 0.144 -2.124 -2.640", "Si -0.229 -3.119 -0.542", "Si -2.493 -3.667 -0.252", "Si 0.377 -1.643 1.176", "Si -1.075 1.543 -1.942", "O -0.033 -0.106 0.690", "O 3.226 1.217 1.205", "C 3.214 0.847 0.033", "C 3.802 -0.446 -0.449", "O 2.685 1.584 -0.926", "F 1.935 4.281 2.581", "O 2.477 0.526 3.741", "O 0.683 2.498 3.579", "O 1.764 3.898 -0.116", "H -3.344 -0.469 2.268", "H -4.371 1.055 0.691", "H -5.284 -2.180 -0.362", "H -4.526 -0.024 -3.171", "H -3.904 -2.290 -3.720", "H -1.196 -0.093 -4.636", "H 1.533 -1.592 -2.703", "H 0.017 -3.184 -3.680", "H 0.597 -4.357 -0.435", "H -2.690 -4.204 1.123", "H -2.896 -4.721 -1.223", "H -0.353 -1.951 2.434", "H 1.829 -1.651 1.455", "H -2.180 2.490 -2.252", "H 0.224 2.198 -2.238", "H 1.401 3.508 3.025", "H 3.054 -1.003 -1.031", "H 4.154 -1.049 0.396", "H 4.643 -0.223 -1.125", "H 1.285 1.704 3.668", "H 2.183 -0.388 3.874", "H 2.831 0.562 2.825", "H 2.313 2.455 -0.564", "H 0.013 2.255 2.915", "H 1.814 4.047 0.855", "H 0.832 4.033 -0.347"]}, "run_times": ["search by a learned potential (OrbMol-v2) plus a model of solvation (46 atoms): 904 s on 32 vCPUs (AMD EPYC).", "convergence of saddles, with the descents to their ends, by B3LYP-D4 in C-PCM water, in PySCF, 3 runs (46 atoms): 2,578 to 4,184 s each on 32 vCPUs (AMD EPYC).", "relaxation of the lowest candidates by B3LYP-D4 in C-PCM water, in PySCF, 3 runs (46 atoms): 2,123 to 2,852 s each on 32 vCPUs (AMD EPYC).", "vibrations by B3LYP-D4 in C-PCM water, in PySCF, 22 runs (26 to 46 atoms): 807 to 2,401 s each on 32 vCPUs (AMD EPYC, Intel Xeon).", "def2-TZVPD single points in PySCF, in four functionals in SMD water, and in ωB97M-V also in C-PCM and a vacuum, 6 runs (46 atoms): 1,659 to 3,989 s each on 16 vCPUs (AMD EPYC).", "search by a learned potential (OrbMol-v2) plus a model of solvation, 3 runs (20 to 27 atoms): 38 to 1,059 s each on 16 vCPUs (AMD EPYC).", "relaxation of the lowest candidates by B3LYP-D4 in C-PCM water, in PySCF, 2 runs (26 to 27 atoms): 113 to 123 s each on 16 vCPUs (AMD EPYC).", "relaxation of the lowest candidates by B3LYP-D4 in C-PCM water, in PySCF, 3 runs (8 to 20 atoms): 30 to 468 s each on 4 vCPUs (AMD EPYC).", "vibrations by B3LYP-D4 in C-PCM water, in PySCF (20 atoms): 291 s on 16 vCPUs (AMD EPYC).", "search by a learned potential (OrbMol-v2) plus a model of solvation, 2 runs (8 to 9 atoms): 22 to 279 s each on 4 vCPUs (AMD EPYC).", "vibrations by B3LYP-D4 in C-PCM water, in PySCF, 2 runs (8 to 9 atoms): 50 to 58 s each on 4 vCPUs (AMD EPYC).", "def2-TZVPD single points in PySCF, in four functionals in SMD water, and in ωB97M-V also in C-PCM and a vacuum, 2 runs (26 to 27 atoms): 482 to 487 s each on 8 vCPUs (AMD EPYC, Intel Xeon).", "def2-TZVPD single points in PySCF, in four functionals in SMD water, and in ωB97M-V also in C-PCM and a vacuum, 3 runs (8 to 20 atoms): 44 to 372 s each on 4 vCPUs (AMD EPYC)."]}